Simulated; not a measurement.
{"formula": "BaAg2SnSe3S", "space_group": "P1", "property": "Mössbauer parameters", "of": {"nucleus": "119Sn"}, "method": {"name": "r²SCAN+rVV10", "program": "dft", "known_error": "In our tests its isomer shifts missed 27 measured ones by 0.12 mm/s on average, and its splittings were typically a quarter off, and too large for tin(II)."}, "notes": ["The parameters are for atoms at rest. Velocities are for the γ ray of 23.87 keV. The splitting has the sign of eQVzz, for the excited level's tabulated quadrupole moment Q of −132 mb (Stone, IAEA, INDC(NDS)-0833, 2021).", "The isomer shift is against CaSnO₃ or SnO₂, from the density at the nucleus by a straight line that is fitted to the measured shifts of 27 sites. How well it ranks similar crystals hasn't been tested.", "Spin–orbit coupling is left out, which can move the gradients at and beside Sn. In our tests it moved some heavy elements' by next to nothing, and Bi's in Bi₂Se₃ by over half.", "The remaining notes are on the crystal's structure and ground state.", "r²SCAN+rVV10 puts Cu's and Ag's filled d levels too high, so such a compound's gap is typically 0.6 to 1.1 eV too narrow, and can close."], "values": {"sites": {"Sn": {"isomer_shift_mm_per_s": 1.53, "quadrupole_splitting_mm_per_s": 0.12, "Vzz_1e21_V_per_m2": -1.41, "asymmetry": 0.33, "Vzz_axis": "at 22° to its shortest bond (to S)"}}}, "structure": {"cell": {"a": 6.548, "b": 6.554, "c": 6.588, "alpha": 114.93, "beta": 111.56, "gamma": 101.66}, "sites": [["Ag", "1a", 0, 0, 0], ["Ag", "1a", 0.3433, 0.345, 0.9649], ["Ba", "1a", 0.679, 0.1716, 0.4743], ["Sn", "1a", 0.172, 0.6846, 0.4747], ["Se", "1a", 0.2008, 0.7072, 0.8784], ["Se", "1a", 0.5437, 0.6413, 0.4636], ["Se", "1a", 0.8009, 0.3023, 0.0711], ["S", "1a", 0.156, 0.0539, 0.4882]], "relaxed_in": "r²SCAN+rVV10", "starting_structure": "a calculated one from the Open Quantum Materials Database"}, "ground_state": {"method": "r²SCAN+rVV10", "program": "dft", "energy_above_hull_meV_per_atom": 4, "magnetic_order": "none"}, "notes_on_the_results": {"notes": ["By Löwdin's projections, Sn's valence shell holds 1.22 s and 2.05 p electrons, of which the p orbital along the axis of Vzz holds 0.67 electrons, and the two across it 0.69 each on average. These counts move charge from anions to cations, so they compare only between sites with like neighbours, and to about 0.03 electron. In our tests an imbalance of under 0.2 electron followed the gradient poorly. In a few test crystals an s electron was worth about +3.6 mm/s of shift, and a p electron −0.4."]}, "run_times": {"this_property": ["r²SCAN+rVV10 single point with electric field gradients (8 atoms, 6×6×6 k-mesh): 18 s on 16 vCPUs (AMD EPYC).", "r²SCAN+rVV10 single point (8 atoms, 6×6×6 k-mesh): 27 s on 16 vCPUs (AMD EPYC).", "Together these used 12 vCPU-minutes."]}}